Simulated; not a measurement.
{"material": "TiN on BP(001)", "family": "semiconductors under one contact", "design": {"semiconductor": "BP", "face": "(001)", "contact": "TiN"}, "name": "TiN on BP(001)", "semiconductor": "BP", "semiconductor_face": "(001)", "contact": "TiN", "contact_structure": "rock salt", "contact_space_group": "Fm-3m", "spin": "none, so any magnetic order is left out", "terminating_element": null, "segregated_element": null, "method": "Periodic cells of alternating semiconductor and contact, each with two interfaces and its own orientation of the contact, which takes the strain. The learned potential PET-MAD chose each cell's endings and arrangement. Our DFT code then relaxed all but the semiconductor's middle in r²SCAN (PAW, 480 eV). A barrier joins r²SCAN's Fermi level to the bulk's HSE06 band edges through the electrostatic potential in that middle, with spin–orbit coupling in the valence edge. It and the interface energy are means of the cell's two interfaces. The interface energy is against the bulk semiconductor and the strained contact, whose strain energy is the learned potential's, at the chemical potentials given, which are in the middle of any range that is left free, and against the pure element for any added atoms. That with no reservoir has each cell at the potentials that favour it least, of those that the two crystals allow. A relaxation has settled once its forces are under 0.12 eV/Å and the next step promises under 0.03 eV, or once they are under 0.35 eV/Å and two steps have gained under 0.03 eV.", "check_against_measurements": {"summary": "The calculated electron barriers were compared with 84 published values, for cleanly laid metals and a few silicides on 16 semiconductors, and their difference between two semiconductors under one contact was 0.42 eV off (root mean square), or 0.38 eV without two partly finished cases. Diamond, SiC, GaN and ZnO were then set aside, as their barriers had been 0.6 to 1.2 eV off in separate checks of changing the contact, and on the other eleven it was 0.30 eV off, against 0.58 eV for predicting none, with barriers that were 0.16 eV too low on average, and nearly 0.4 eV on ZnS, ZnTe and CdTe. The difference between two contacts on one III–V crystal was worse than predicting none, and so was that between two nitrides or other such compounds on Si or Ge. On Ge, counting a later comparison, six of the seven contacts that were calculated under 0.35 eV measure 0.49 to 0.60. The ordered alloys, InAs, GaSb, AlSb, AlP, BP, BAs, BeTe, CdSe, the polar faces of CdS, compound contacts on any of these but Si and Ge, hole barriers, interface energies and the effect of changing the face are unchecked.", "properties": {"electron barrier": {"bar": "missed, with an error in a change of 0.42 eV, against a bar of 0.40 and 1.50 for predicting no change, once two partly finished cases are counted", "least_change_taken_as_resolved": "0.45 eV"}}, "failed": {"a barrier's change between two contacts on one III–V crystal": "an error in a change of 0.22 eV, against a bar of 0.40 and 0.17 for predicting no change", "a barrier's change between two nitrides or other such compounds on Si or Ge": "an error in a change of 0.36 eV, against a bar of 0.40 and 0.26 for predicting no change"}}, "notes": ["every interface is clean and at 0 K; the search lets the outer 3 to 4 Å of each crystal mix, which for a reactive metal can take up most or all of the contact, as that may be only 11 Å thick", "the search is short and can miss the lowest arrangement, and the barriers have no image lowering or band bending", "the k-mesh is shifted to leave out the zone's centre, so states at a band's very edge aren't sampled; a negative barrier means that the Fermi level lies in the band, and its size is rough", "VASP supplied the band edges' small steps from the k-mesh to the true extrema, and the spin–orbit shift"], "caution": "Some of these results are doubtful; see the notes after them.", "electron_barrier_eV": 1.04, "hole_barrier_eV": 0.9, "hse06_band_gap_eV": 1.95, "interface_energy_J_per_m2": 2.19, "interface_energy_with_no_reservoir_J_per_m2": 2.69, "values_are": "means over the cells", "cells_without_a_result": 0, "barrier_standard_error_eV": 0.1, "barrier_standard_error_is": "from the 0.14 eV by which such a contact's cells usually scatter", "chemical_potentials_against_the_elements_eV": {"B": -0.48, "P": -0.48, "Ti": -1.95, "N": -1.95}, "cells": [{"contact_face": "(100)", "contact_strains_percent": [-4.2, -4.2], "area_angstrom2": 41.1, "formula": "B36N35P40Ti35", "electron_barrier_eV": 1.09, "hole_barrier_eV": 0.86, "interface_energy_J_per_m2": 1.48, "k_mesh": [4, 4, 1], "largest_force_eV_per_angstrom": 0.086, "relaxation_settled": true, "thickest_mixed_layer_angstrom": 0.0, "contact_atoms": 70, "contact_atoms_over_3.6_angstrom_from_the_semiconductors": 50, "structure_from_the_learned_potential": {"lattice_angstrom": [[6.409, 0.0, 0.0], [0.0, 6.409, 0.0], [-0.64, -1.919, 38.93]], "species": ["N", "N", "N", "N", "N", "Ti", "Ti", "Ti", "Ti", "Ti", "Ti", "Ti", "N", "N", "N", "N", "Ti", "Ti", "N", "Ti", "P", "P", "P", "P", "B", "B", "B", "B", "P", "P", "P", "P", "B", "B", "B", "B", "P", "P", "P", "P", "B", "B", "B", "B", "P", "P", "P", "P", "B", "B", "B", "B", "P", "P", "P", "P", "B", "B", "B", "B", "P", "P", "P", "P", "B", "B", "B", "B", "P", "P", "P", "P", "B", "B", "B", "B", "P", "P", "P", "P", "B", "B", "B", "B", "P", "P", "P", "P", "B", "B", "B", "B", "P", "P", "P", "P", "Ti", "N", "Ti", "Ti", "N", "N", "N", "N", "Ti", "Ti", "Ti", "Ti", "Ti", "Ti", "Ti", "N", "N", "N", "N", "N", "N", "N", "N", "N", "N", "Ti", "Ti", "Ti", "Ti", "Ti", "N", "N", "N", "N", "N", "Ti", "Ti", "Ti", "Ti", "Ti", "N", "N", "N", "N", "N", "Ti", "Ti", "Ti", "Ti", "Ti"], "cartesian_positions_angstrom": [[4.809, 4.803, -15.191], [3.531, 0.95, -15.132], [6.086, 2.247, -15.132], [2.24, 3.522, -15.103], [0.968, 6.083, -15.103], [1.602, 1.599, -15.165], [5.456, 0.294, -15.169], [4.158, 2.903, -15.168], [2.894, 5.426, -15.149], [0.311, 4.181, -15.151], [6.075, 2.256, -13.116], [3.541, 0.94, -13.116], [4.154, 2.882, -12.991], [5.466, 0.316, -12.992], [0.275, 4.185, -12.982], [2.934, 5.422, -12.981], [2.23, 3.506, -12.94], [0.978, 6.099, -12.942], [1.604, 1.6, -12.964], [4.809, 4.802, -12.468], [1.666, 3.669, -10.237], [1.545, 5.944, -10.235], [4.782, 5.931, -10.122], [4.836, 3.686, -10.123], [0.055, 3.305, -9.09], [3.154, 6.311, -9.088], [0.006, 6.312, -9.071], [3.204, 3.305, -9.07], [0.009, 1.606, -8.058], [3.199, 1.602, -8.057], [0.019, 4.806, -7.834], [3.192, 4.81, -7.831], [4.809, 1.602, -6.883], [1.603, 1.602, -6.87], [4.81, 4.807, -6.746], [1.605, 4.807, -6.722], [1.606, 0.024, -5.664], [1.601, 3.18, -5.665], [4.812, 0.023, -5.675], [4.803, 3.181, -5.675], [3.205, 3.189, -4.533], [3.21, 0.016, -4.534], [6.406, 3.19, -4.535], [6.411, 0.016, -4.534], [3.205, 4.807, -3.399], [3.205, 1.602, -3.399], [6.409, 4.807, -3.399], [6.409, 1.602, -3.399], [4.807, 1.602, -2.266], [4.807, 4.807, -2.266], [1.602, 1.602, -2.266], [1.602, 4.807, -2.266], [4.807, 3.205, -1.133], [4.807, 0.0, -1.133], [1.602, 3.205, -1.133], [1.602, 0.0, -1.133], [0.0, 0.0, 0.0], [0.0, 3.205, 0.0], [3.205, 0.0, 0.0], [3.205, 3.205, 0.0], [0.0, 1.602, 1.133], [0.0, 4.807, 1.133], [3.205, 1.602, 1.133], [3.205, 4.807, 1.133], [1.602, 4.807, 2.266], [1.602, 1.602, 2.266], [4.807, 4.807, 2.266], [4.807, 1.602, 2.266], [1.602, 0.0, 3.399], [1.602, 3.205, 3.399], [4.807, 0.0, 3.399], [4.807, 3.205, 3.399], [3.22, 3.2, 4.536], [3.22, -0.001, 4.534], [-0.016, 3.206, 4.534], [-0.016, 0.005, 4.535], [3.229, 4.804, 5.664], [3.227, 1.597, 5.676], [-0.027, 4.81, 5.664], [-0.025, 1.606, 5.675], [1.601, 4.807, 6.719], [1.601, 1.603, 6.745], [4.806, 4.806, 6.872], [4.806, 1.602, 6.885], [1.598, 6.392, 7.83], [1.603, 3.222, 7.831], [4.803, 3.211, 8.058], [4.806, 6.4, 8.059], [0.098, 3.209, 9.07], [3.101, 6.402, 9.071], [0.098, 6.354, 9.089], [3.102, 3.256, 9.089], [0.476, 1.574, 10.12], [2.721, 1.628, 10.123], [0.461, 4.746, 10.237], [2.738, 4.864, 10.238], [1.6, 1.599, 12.46], [4.804, 4.805, 12.964], [2.896, 5.429, 12.942], [0.301, 4.177, 12.944], [0.981, 6.133, 12.98], [2.218, 3.475, 12.982], [6.087, 2.256, 12.992], [3.519, 0.944, 12.994], [5.46, 0.332, 13.118], [4.144, 2.865, 13.118], [0.975, 6.096, 15.151], [2.22, 3.512, 15.152], [6.107, 2.248, 15.166], [3.497, 0.95, 15.169], [4.802, 4.803, 15.165], [2.879, 5.44, 15.102], [0.319, 4.168, 15.103], [4.154, 2.876, 15.131], [5.451, 0.321, 15.131], [1.6, 1.6, 15.2], [3.523, 0.957, 17.326], [0.96, 6.085, 17.318], [4.804, 4.805, 17.324], [2.239, 3.523, 17.32], [6.087, 2.24, 17.326], [0.317, 4.164, 17.261], [4.161, 2.882, 17.262], [1.599, 1.6, 17.34], [5.445, 0.318, 17.258], [2.878, 5.445, 17.261], [1.599, 1.599, 19.494], [5.446, 0.316, 19.464], [2.884, 5.445, 19.464], [0.322, 4.167, 19.464], [4.167, 2.883, 19.437], [4.805, 4.802, 19.473], [2.243, 3.519, 19.466], [6.087, 2.243, 19.47], [3.521, 0.963, 19.467], [0.961, 6.09, 19.457], [6.089, 2.243, 21.612], [3.527, 0.96, 21.605], [0.962, 6.087, 21.604], [4.807, 4.806, 21.604], [2.243, 3.524, 21.611], [2.884, 5.447, 21.676], [0.319, 4.164, 21.673], [4.165, 2.884, 21.596], [1.602, 1.603, 21.669], [5.447, 0.321, 21.676]]}, "structure_relaxed_in_r2scan": {"lattice_angstrom": [[6.409, 0.0, 0.0], [0.0, 6.409, 0.0], [-0.647, -1.92, 38.928]], "species": ["N", "N", "N", "N", "N", "Ti", "Ti", "Ti", "Ti", "Ti", "Ti", "Ti", "N", "N", "N", "N", "Ti", "Ti", "N", "Ti", "P", "P", "P", "P", "B", "B", "B", "B", "P", "P", "P", "P", "B", "B", "B", "B", "P", "P", "P", "P", "B", "B", "B", "B", "P", "P", "P", "P", "B", "B", "B", "B", "P", "P", "P", "P", "B", "B", "B", "B", "P", "P", "P", "P", "B", "B", "B", "B", "P", "P", "P", "P", "B", "B", "B", "B", "P", "P", "P", "P", "B", "B", "B", "B", "P", "P", "P", "P", "B", "B", "B", "B", "P", "P", "P", "P", "Ti", "N", "Ti", "Ti", "N", "N", "N", "N", "Ti", "Ti", "Ti", "Ti", "Ti", "Ti", "Ti", "N", "N", "N", "N", "N", "N", "N", "N", "N", "N", "Ti", "Ti", "Ti", "Ti", "Ti", "N", "N", "N", "N", "N", "Ti", "Ti", "Ti", "Ti", "Ti", "N", "N", "N", "N", "N", "Ti", "Ti", "Ti", "Ti", "Ti"], "cartesian_positions_angstrom": [[4.808, 4.804, -15.182], [3.532, 0.961, -15.13], [6.087, 2.238, -15.125], [2.226, 3.521, -15.113], [0.981, 6.088, -15.114], [1.606, 1.6, -15.09], [5.458, 0.29, -15.133], [4.16, 2.91, -15.125], [2.897, 5.426, -15.094], [0.308, 4.181, -15.097], [6.067, 2.267, -13.079], [3.548, 0.931, -13.08], [4.153, 2.893, -13.024], [5.465, 0.307, -13.026], [0.278, 4.185, -12.97], [2.929, 5.426, -12.964], [2.226, 3.502, -12.929], [0.981, 6.108, -12.923], [1.603, 1.599, -12.962], [4.808, 4.804, -12.493], [1.663, 3.657, -10.24], [1.537, 5.953, -10.24], [4.777, 5.95, -10.144], [4.831, 3.665, -10.143], [0.051, 3.298, -9.108], [3.148, 6.313, -9.11], [-0.006, 6.305, -9.079], [3.205, 3.304, -9.078], [0.008, 1.6, -8.057], [3.196, 1.6, -8.056], [0.013, 4.799, -7.845], [3.187, 4.812, -7.847], [4.806, 1.605, -6.889], [1.601, 1.604, -6.875], [4.804, 4.808, -6.757], [1.601, 4.808, -6.732], [1.605, 0.025, -5.67], [1.6, 3.182, -5.669], [4.813, 0.024, -5.682], [4.802, 3.183, -5.68], [3.204, 3.188, -4.536], [3.209, 0.016, -4.538], [6.405, 3.188, -4.537], [6.41, 0.016, -4.536], [3.205, 4.807, -3.399], [3.205, 1.602, -3.399], [6.409, 4.807, -3.399], [6.409, 1.602, -3.399], [4.807, 1.602, -2.266], [4.807, 4.807, -2.266], [1.602, 1.602, -2.266], [1.602, 4.807, -2.266], [4.807, 3.205, -1.133], [4.807, 0.0, -1.133], [1.602, 3.205, -1.133], [1.602, 0.0, -1.133], [0.0, 0.0, 0.0], [0.0, 3.205, 0.0], [3.205, 0.0, 0.0], [3.205, 3.205, 0.0], [0.0, 1.602, 1.133], [0.0, 4.807, 1.133], [3.205, 1.602, 1.133], [3.205, 4.807, 1.133], [1.602, 4.807, 2.266], [1.602, 1.602, 2.266], [4.807, 4.807, 2.266], [4.807, 1.602, 2.266], [1.602, 0.0, 3.399], [1.602, 3.205, 3.399], [4.807, 0.0, 3.399], [4.807, 3.205, 3.399], [3.221, 3.201, 4.538], [3.221, -0.001, 4.536], [-0.016, 3.205, 4.536], [-0.016, 0.004, 4.538], [3.229, 4.805, 5.67], [3.227, 1.597, 5.681], [-0.024, 4.809, 5.67], [-0.023, 1.608, 5.682], [1.602, 4.807, 6.732], [1.602, 1.602, 6.757], [4.807, 4.807, 6.875], [4.806, 1.602, 6.888], [1.597, 6.393, 7.846], [1.609, 3.22, 7.846], [4.806, 3.212, 8.057], [4.809, 6.401, 8.056], [0.101, 3.201, 9.078], [3.105, 6.413, 9.078], [0.096, 6.355, 9.11], [3.108, 3.259, 9.11], [0.462, 1.576, 10.143], [2.746, 1.628, 10.144], [0.457, 4.742, 10.24], [2.752, 4.872, 10.24], [1.6, 1.6, 12.494], [4.806, 4.804, 12.966], [2.902, 5.427, 12.926], [0.302, 4.182, 12.93], [0.982, 6.13, 12.968], [2.221, 3.479, 12.965], [6.099, 2.254, 13.027], [3.512, 0.943, 13.028], [5.474, 0.339, 13.081], [4.136, 2.861, 13.081], [0.978, 6.1, 15.106], [2.224, 3.506, 15.097], [6.114, 2.252, 15.118], [3.499, 0.95, 15.126], [4.804, 4.803, 15.095], [2.884, 5.428, 15.116], [0.317, 4.182, 15.117], [4.168, 2.876, 15.13], [5.444, 0.321, 15.128], [1.601, 1.6, 15.184], [3.523, 0.96, 17.305], [0.96, 6.084, 17.294], [4.806, 4.806, 17.298], [2.241, 3.526, 17.296], [6.085, 2.238, 17.306], [0.322, 4.16, 17.307], [4.158, 2.884, 17.285], [1.6, 1.599, 17.355], [5.45, 0.318, 17.279], [2.881, 5.45, 17.306], [1.6, 1.602, 19.483], [5.446, 0.32, 19.464], [2.881, 5.447, 19.472], [0.317, 4.164, 19.463], [4.163, 2.883, 19.441], [4.804, 4.804, 19.484], [2.236, 3.527, 19.463], [6.089, 2.24, 19.468], [3.526, 0.961, 19.466], [0.957, 6.087, 19.444], [6.086, 2.245, 21.633], [3.524, 0.958, 21.625], [0.956, 6.088, 21.632], [4.801, 4.81, 21.627], [2.239, 3.523, 21.632], [2.878, 5.44, 21.652], [0.315, 4.166, 21.62], [4.164, 2.886, 21.578], [1.601, 1.601, 21.625], [5.442, 0.325, 21.65]]}}, {"contact_face": "(110)", "contact_strains_percent": [1.6, -4.2], "area_angstrom2": 61.6, "formula": "B58N44P60Ti46", "electron_barrier_eV": 1.0, "hole_barrier_eV": 0.95, "interface_energy_J_per_m2": 2.89, "rough_electron_barriers_at_the_semiconductors_upper_and_lower_faces_from_the_field_in_its_middle_eV": [0.88, 1.12], "k_mesh": [4, 4, 1], "largest_force_eV_per_angstrom": 0.086, "relaxation_settled": true, "thickest_mixed_layer_angstrom": 0.1, "contact_atoms": 90, "contact_atoms_over_3.6_angstrom_from_the_semiconductors": 61, "structure_from_the_learned_potential": {"lattice_angstrom": [[3.205, 6.409, 0.0], [-6.409, 6.409, 0.0], [0.024, 3.01, 37.185]], "species": ["Ti", "N", "Ti", "N", "N", "Ti", "N", "N", "Ti", "Ti", "Ti", "Ti", "Ti", "Ti", "Ti", "N", "N", "N", "N", "N", "Ti", "N", "N", "N", "Ti", "N", "Ti", "Ti", "Ti", "B", "P", "P", "P", "P", "P", "P", "B", "B", "B", "B", "B", "B", "P", "P", "P", "P", "P", "P", "B", "B", "B", "B", "B", "B", "P", "P", "P", "P", "P", "P", "B", "B", "B", "B", "B", "B", "P", "P", "P", "P", "P", "P", "B", "B", "B", "B", "B", "B", "P", "P", "P", "P", "P", "P", "B", "B", "B", "B", "B", "B", "P", "P", "P", "P", "P", "P", "B", "B", "B", "B", "B", "B", "P", "P", "P", "P", "P", "P", "B", "B", "B", "B", "B", "B", "P", "P", "P", "P", "P", "P", "B", "B", "B", "B", "B", "B", "P", "P", "P", "P", "P", "P", "B", "B", "B", "B", "B", "B", "P", "P", "P", "P", "P", "P", "Ti", "B", "B", "B", "N", "Ti", "N", "Ti", "Ti", "Ti", "N", "N", "N", "Ti", "Ti", "N", "N", "N", "Ti", "Ti", "N", "N", "Ti", "Ti", "N", "N", "N", "Ti", "Ti", "Ti", "Ti", "N", "N", "Ti", "N", "N", "N", "N", "N", "Ti", "Ti", "Ti", "Ti", "Ti", "N", "N", "N", "N", "N", "Ti", "Ti", "Ti", "Ti", "Ti", "N", "N", "N", "N", "N", "Ti", "Ti", "Ti", "Ti", "Ti"], "cartesian_positions_angstrom": [[-1.417, 6.325, -15.481], [-3.03, 3.112, -15.497], [-3.337, 10.162, -15.427], [-4.929, 6.966, -15.487], [-0.434, 4.402, -15.494], [1.167, 7.611, -15.438], [-2.392, 8.236, -15.469], [2.153, 5.694, -15.474], [-3.994, 5.044, -15.404], [0.527, 2.474, -15.404], [-3.62, 7.605, -13.977], [-6.23, 6.315, -13.971], [-1.768, 3.763, -13.976], [-1.091, 8.862, -13.956], [0.86, 5.07, -13.949], [-0.097, 6.967, -13.938], [-2.715, 5.664, -13.938], [-0.758, 1.85, -13.893], [-2.05, 10.798, -13.873], [-4.621, 9.529, -13.865], [-1.384, 6.229, -12.622], [-3.039, 3.114, -12.563], [2.212, 5.627, -12.536], [-0.471, 4.462, -12.54], [-3.393, 10.259, -12.475], [-2.466, 8.153, -12.445], [1.207, 7.641, -12.446], [0.312, 2.778, -12.386], [-3.903, 4.818, -12.323], [-1.814, 8.098, -11.18], [-4.8, 6.741, -10.27], [-1.574, 9.745, -10.253], [-4.76, 9.097, -10.226], [-1.657, 6.407, -10.203], [-1.554, 2.685, -10.172], [1.546, 6.881, -10.096], [0.009, 9.598, -9.1], [0.004, 0.068, -9.105], [0.05, 3.08, -9.077], [-3.17, 9.59, -9.084], [-3.237, 6.463, -9.059], [-0.049, 6.453, -9.051], [0.017, 4.779, -8.022], [-3.233, 11.233, -8.017], [-3.196, 4.81, -7.986], [-0.049, 8.025, -7.891], [-3.167, 8.022, -7.885], [0.031, 1.578, -7.854], [-1.611, 11.208, -6.852], [-1.59, 4.801, -6.847], [1.597, 4.808, -6.842], [1.591, 8.014, -6.786], [-4.778, 8.013, -6.764], [-1.604, 8.022, -6.743], [-1.606, 3.215, -5.674], [-1.592, 6.393, -5.67], [-1.61, 9.633, -5.66], [-4.796, 6.393, -5.673], [1.607, 3.217, -5.666], [1.594, 6.4, -5.675], [3.207, 6.404, -4.541], [-0.001, 3.211, -4.537], [0.001, 6.402, -4.532], [-0.001, 9.624, -4.534], [-3.198, 6.396, -4.535], [-3.206, 9.625, -4.528], [0.0, 1.602, -3.399], [0.0, 4.807, -3.399], [0.0, 8.012, -3.399], [-3.205, 4.807, -3.399], [-3.205, 8.012, -3.399], [-3.205, 11.216, -3.399], [-1.602, 11.216, -2.266], [-4.807, 8.012, -2.266], [1.602, 4.807, -2.266], [1.602, 8.012, -2.266], [-1.602, 4.807, -2.266], [-1.602, 8.012, -2.266], [-4.807, 6.409, -1.133], [1.602, 3.205, -1.133], [1.602, 6.409, -1.133], [-1.602, 3.205, -1.133], [-1.602, 6.409, -1.133], [-1.602, 9.614, -1.133], [0.0, 9.614, 0.0], [-3.205, 6.409, 0.0], [-3.205, 9.614, 0.0], [3.205, 6.409, 0.0], [0.0, 3.205, 0.0], [0.0, 6.409, 0.0], [-3.205, 4.807, 1.133], [-3.205, 8.012, 1.133], [-3.205, 11.216, 1.133], [0.0, 1.602, 1.133], [0.0, 4.807, 1.133], [0.0, 8.012, 1.133], [1.602, 8.012, 2.266], [-1.602, 4.807, 2.266], [-1.602, 8.012, 2.266], [-1.602, 11.216, 2.266], [-4.807, 8.012, 2.266], [1.602, 4.807, 2.266], [-1.602, 3.205, 3.399], [-1.602, 6.409, 3.399], [-1.602, 9.614, 3.399], [-4.807, 6.409, 3.399], [1.602, 3.205, 3.399], [1.602, 6.409, 3.399], [3.2, 6.409, 4.532], [-0.002, 3.203, 4.538], [0.002, 6.408, 4.529], [0.002, 9.614, 4.534], [-3.202, 6.409, 4.534], [-3.205, 9.612, 4.539], [-0.015, 1.593, 5.674], [0.0, 4.813, 5.664], [-0.002, 8.007, 5.664], [-3.185, 4.808, 5.668], [-3.211, 8.006, 5.674], [-3.206, 11.222, 5.671], [-4.788, 4.803, 6.781], [1.588, 4.816, 6.802], [-1.6, 7.998, 6.8], [-4.824, 7.996, 6.806], [-1.621, 1.617, 6.817], [-1.58, 4.809, 6.824], [-1.582, 9.605, 7.891], [1.576, 3.202, 7.916], [-4.802, 6.382, 7.942], [1.576, 6.425, 7.945], [-1.603, 6.41, 7.969], [-1.588, 3.219, 7.972], [-3.195, 9.589, 8.947], [3.185, 6.389, 9.025], [-3.216, 3.252, 9.047], [-3.211, 6.424, 9.132], [-0.004, 6.426, 9.139], [0.016, 3.175, 9.156], [-3.296, 11.14, 10.053], [-3.239, 8.108, 10.182], [0.099, 8.139, 10.23], [0.186, 1.482, 10.257], [-3.316, 4.749, 10.341], [-0.044, 4.804, 10.346], [-1.658, 6.64, 11.22], [-1.851, 11.205, 11.215], [-1.444, 1.732, 11.236], [1.683, 4.557, 11.277], [1.552, 3.642, 12.478], [-3.995, 8.071, 12.53], [-1.162, 2.275, 12.564], [-2.006, 4.208, 12.595], [-0.101, 0.303, 12.592], [-1.353, 9.252, 12.621], [-2.226, 11.231, 12.611], [-2.968, 6.181, 12.663], [-0.462, 7.347, 12.727], [0.485, 5.561, 12.767], [0.227, 2.93, 13.956], [-5.237, 7.424, 14.048], [-2.679, 8.696, 14.052], [-3.311, 3.555, 14.079], [-3.584, 10.618, 14.048], [-4.216, 5.518, 14.074], [1.838, 6.14, 14.114], [-0.769, 4.814, 14.139], [0.814, 8.047, 14.11], [-1.734, 6.77, 14.187], [1.501, 3.566, 15.571], [-1.048, 2.287, 15.588], [-2.334, 11.263, 15.602], [-3.964, 8.075, 15.578], [-0.092, 0.372, 15.595], [-2.036, 4.186, 15.614], [-1.398, 9.338, 15.609], [-0.425, 7.41, 15.665], [-2.993, 6.129, 15.665], [0.544, 5.472, 15.638], [-5.226, 7.416, 17.131], [-0.744, 4.841, 17.146], [-2.675, 8.695, 17.136], [1.831, 6.131, 17.135], [-3.313, 3.56, 17.146], [0.867, 8.053, 17.15], [-4.278, 5.49, 17.144], [0.225, 2.924, 17.123], [-1.708, 6.774, 17.17], [-3.631, 10.618, 17.124], [1.504, 3.567, 18.656], [-0.414, 7.414, 18.677], [-2.356, 11.252, 18.663], [-1.049, 2.288, 18.664], [-2.996, 6.124, 18.677], [-2.023, 4.204, 18.67], [-3.954, 8.055, 18.666], [0.544, 5.49, 18.67], [-1.388, 9.335, 18.668], [-0.104, 0.363, 18.663], [1.824, 6.13, 20.209], [-3.3, 3.565, 20.197], [-5.235, 7.406, 20.205], [-0.731, 4.852, 20.204], [-2.677, 8.686, 20.201], [-1.707, 6.768, 20.186], [-3.636, 10.616, 20.194], [0.873, 8.058, 20.188], [-4.286, 5.479, 20.194], [0.23, 2.934, 20.186]]}, "structure_relaxed_in_r2scan": {"lattice_angstrom": [[3.205, 6.409, 0.0], [-6.409, 6.409, 0.0], [0.035, 3.015, 37.114]], "species": ["Ti", "N", "Ti", "N", "N", "Ti", "N", "N", "Ti", "Ti", "Ti", "Ti", "Ti", "Ti", "Ti", "N", "N", "N", "N", "N", "Ti", "N", "N", "N", "Ti", "N", "Ti", "Ti", "Ti", "B", "P", "P", "P", "P", "P", "P", "B", "B", "B", "B", "B", "B", "P", "P", "P", "P", "P", "P", "B", "B", "B", "B", "B", "B", "P", "P", "P", "P", "P", "P", "B", "B", "B", "B", "B", "B", "P", "P", "P", "P", "P", "P", "B", "B", "B", "B", "B", "B", "P", "P", "P", "P", "P", "P", "B", "B", "B", "B", "B", "B", "P", "P", "P", "P", "P", "P", "B", "B", "B", "B", "B", "B", "P", "P", "P", "P", "P", "P", "B", "B", "B", "B", "B", "B", "P", "P", "P", "P", "P", "P", "B", "B", "B", "B", "B", "B", "P", "P", "P", "P", "P", "P", "B", "B", "B", "B", "B", "B", "P", "P", "P", "P", "P", "P", "Ti", "B", "B", "B", "N", "Ti", "N", "Ti", "Ti", "Ti", "N", "N", "N", "Ti", "Ti", "N", "N", "N", "Ti", "Ti", "N", "N", "Ti", "Ti", "N", "N", "N", "Ti", "Ti", "Ti", "Ti", "N", "N", "Ti", "N", "N", "N", "N", "N", "Ti", "Ti", "Ti", "Ti", "Ti", "N", "N", "N", "N", "N", "Ti", "Ti", "Ti", "Ti", "Ti", "N", "N", "N", "N", "N", "Ti", "Ti", "Ti", "Ti", "Ti"], "cartesian_positions_angstrom": [[-1.456, 6.328, -15.455], [-3.074, 3.117, -15.462], [-3.365, 10.171, -15.395], [-4.966, 6.975, -15.444], [-0.463, 4.407, -15.477], [1.128, 7.615, -15.413], [-2.428, 8.239, -15.45], [2.11, 5.704, -15.456], [-4.008, 5.039, -15.422], [0.481, 2.499, -15.408], [-3.653, 7.602, -13.972], [-6.276, 6.328, -13.964], [-1.802, 3.788, -13.966], [-1.113, 8.868, -13.928], [0.827, 5.07, -13.924], [-0.139, 6.981, -13.915], [-2.766, 5.679, -13.903], [-0.797, 1.86, -13.877], [-2.08, 10.817, -13.866], [-4.664, 9.53, -13.872], [-1.406, 6.213, -12.59], [-3.082, 3.146, -12.585], [2.195, 5.645, -12.556], [-0.497, 4.459, -12.552], [-3.445, 10.254, -12.471], [-2.526, 8.162, -12.421], [1.136, 7.68, -12.427], [0.316, 2.774, -12.421], [-3.981, 4.858, -12.39], [-1.766, 8.086, -11.203], [-4.8, 6.738, -10.248], [-1.56, 9.732, -10.257], [-4.767, 9.134, -10.186], [-1.667, 6.404, -10.168], [-1.555, 2.683, -10.161], [1.523, 6.863, -10.088], [0.017, 9.594, -9.094], [0.0, 0.075, -9.102], [0.042, 3.087, -9.066], [-3.164, 9.588, -9.091], [-3.245, 6.461, -9.042], [-0.063, 6.452, -9.03], [0.008, 4.78, -8.002], [-3.225, 11.234, -8.014], [-3.199, 4.805, -7.973], [-0.051, 8.028, -7.884], [-3.173, 8.022, -7.883], [0.023, 1.58, -7.848], [-1.613, 11.205, -6.842], [-1.595, 4.804, -6.834], [1.599, 4.804, -6.843], [1.587, 8.012, -6.78], [-4.784, 8.016, -6.757], [-1.609, 8.025, -6.737], [-1.608, 3.214, -5.672], [-1.593, 6.396, -5.662], [-1.613, 9.632, -5.652], [-4.797, 6.394, -5.672], [1.604, 3.22, -5.663], [1.599, 6.396, -5.677], [3.206, 6.403, -4.54], [-0.004, 3.212, -4.535], [0.006, 6.402, -4.531], [-0.002, 9.623, -4.531], [-3.201, 6.395, -4.533], [-3.211, 9.625, -4.524], [0.0, 1.602, -3.399], [0.0, 4.807, -3.399], [0.0, 8.012, -3.399], [-3.205, 4.807, -3.399], [-3.205, 8.012, -3.399], [-3.205, 11.216, -3.399], [-1.602, 11.216, -2.266], [-4.807, 8.012, -2.266], [1.602, 4.807, -2.266], [1.602, 8.012, -2.266], [-1.602, 4.807, -2.266], [-1.602, 8.012, -2.266], [-4.807, 6.409, -1.133], [1.602, 3.205, -1.133], [1.602, 6.409, -1.133], [-1.602, 3.205, -1.133], [-1.602, 6.409, -1.133], [-1.602, 9.614, -1.133], [0.0, 9.614, 0.0], [-3.205, 6.409, 0.0], [-3.205, 9.614, 0.0], [3.205, 6.409, 0.0], [0.0, 3.205, 0.0], [0.0, 6.409, 0.0], [-3.205, 4.807, 1.133], [-3.205, 8.012, 1.133], [-3.205, 11.216, 1.133], [0.0, 1.602, 1.133], [0.0, 4.807, 1.133], [0.0, 8.012, 1.133], [1.602, 8.012, 2.266], [-1.602, 4.807, 2.266], [-1.602, 8.012, 2.266], [-1.602, 11.216, 2.266], [-4.807, 8.012, 2.266], [1.602, 4.807, 2.266], [-1.602, 3.205, 3.399], [-1.602, 6.409, 3.399], [-1.602, 9.614, 3.399], [-4.807, 6.409, 3.399], [1.602, 3.205, 3.399], [1.602, 6.409, 3.399], [3.201, 6.411, 4.529], [-0.001, 3.205, 4.535], [0.003, 6.412, 4.529], [0.002, 9.616, 4.534], [-3.201, 6.41, 4.535], [-3.204, 9.613, 4.537], [-0.011, 1.598, 5.667], [0.001, 4.815, 5.662], [-0.002, 8.012, 5.664], [-3.188, 4.808, 5.671], [-3.209, 8.008, 5.674], [-3.202, 11.222, 5.663], [-4.792, 4.804, 6.785], [1.596, 4.816, 6.789], [-1.598, 8.002, 6.802], [-4.825, 7.997, 6.803], [-1.613, 1.618, 6.809], [-1.579, 4.813, 6.822], [-1.588, 9.61, 7.899], [1.576, 3.204, 7.908], [-4.806, 6.385, 7.943], [1.595, 6.424, 7.923], [-1.597, 6.413, 7.97], [-1.593, 3.218, 7.968], [-3.208, 9.592, 8.956], [3.183, 6.385, 9.033], [-3.217, 3.25, 9.058], [-3.216, 6.418, 9.131], [0.029, 6.436, 9.11], [0.018, 3.187, 9.142], [-3.304, 11.14, 10.072], [-3.256, 8.11, 10.186], [0.101, 8.116, 10.218], [0.154, 1.508, 10.235], [-3.331, 4.759, 10.33], [-0.007, 4.829, 10.303], [-1.674, 6.619, 11.228], [-1.848, 11.153, 11.242], [-1.468, 1.732, 11.26], [1.678, 4.565, 11.312], [1.531, 3.644, 12.489], [-3.995, 8.052, 12.55], [-1.183, 2.289, 12.572], [-2.057, 4.227, 12.627], [-0.15, 0.325, 12.612], [-1.375, 9.259, 12.662], [-2.24, 11.271, 12.625], [-2.995, 6.194, 12.684], [-0.501, 7.373, 12.751], [0.444, 5.587, 12.757], [0.207, 2.92, 13.967], [-5.273, 7.431, 14.052], [-2.716, 8.709, 14.056], [-3.336, 3.575, 14.087], [-3.599, 10.624, 14.071], [-4.24, 5.509, 14.107], [1.802, 6.148, 14.107], [-0.788, 4.833, 14.125], [0.778, 8.061, 14.14], [-1.774, 6.804, 14.192], [1.474, 3.579, 15.564], [-1.078, 2.295, 15.59], [-2.365, 11.278, 15.606], [-3.997, 8.094, 15.608], [-0.129, 0.384, 15.595], [-2.042, 4.184, 15.606], [-1.424, 9.348, 15.614], [-0.446, 7.414, 15.664], [-3.022, 6.15, 15.659], [0.521, 5.493, 15.645], [-5.252, 7.426, 17.117], [-0.776, 4.856, 17.131], [-2.702, 8.707, 17.114], [1.8, 6.146, 17.122], [-3.339, 3.574, 17.138], [0.82, 8.073, 17.152], [-4.288, 5.491, 17.131], [0.188, 2.94, 17.126], [-1.734, 6.783, 17.154], [-3.647, 10.626, 17.142], [1.476, 3.578, 18.632], [-0.442, 7.429, 18.655], [-2.378, 11.266, 18.642], [-1.082, 2.3, 18.638], [-3.028, 6.135, 18.654], [-2.04, 4.209, 18.642], [-3.976, 8.072, 18.637], [0.518, 5.501, 18.638], [-1.428, 9.346, 18.646], [-0.128, 0.38, 18.626], [1.797, 6.143, 20.162], [-3.327, 3.579, 20.155], [-5.261, 7.42, 20.162], [-0.764, 4.868, 20.166], [-2.702, 8.696, 20.16], [-1.726, 6.768, 20.124], [-3.674, 10.631, 20.152], [0.842, 8.074, 20.134], [-4.31, 5.485, 20.135], [0.202, 2.956, 20.14]]}}], "notes_on_the_results": {"notes": ["in cell 1 the two interfaces together are rich in the semiconductor's anions, as the search could choose among a face's endings and add atoms; a real contact with fewer to draw on could have another barrier", "the search could add or remove atoms at the chemical potentials given, as if from a reservoir, and the interface energy includes what that gained; had the two crystals been their only source, with pure elements left over, the same cells would give 2.69 J/m², or less if those elements reacted in turn"]}, "run_times": ["structure search with the learned potential PET-MAD, 2 runs (146 to 208 atoms): 860 to 1,186 s each on 16 vCPUs (AMD EPYC).", "r²SCAN relaxation in our DFT code, 2 runs (146 to 208 atoms): 132 to 350 s each on 16 vCPUs (AMD EPYC).", "r²SCAN single point in our DFT code (146 atoms): 326 s on 16 vCPUs (Intel Xeon).", "r²SCAN single point in our DFT code (208 atoms): 358 s on 16 vCPUs (AMD EPYC)."]}